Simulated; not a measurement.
{"material": "amorphous Zr₀.₆Al₀.₄O₁.₈ on monolayer WS₂", "family": "amorphous insulators on monolayer channels", "design": {"channel": "WS2", "host": "Zr", "guest": "Al", "share": 0.4, "nitrogen": 0}, "what": "one periodic stack of amorphous Zr₀.₆Al₀.₄O₁.₈ and monolayer WS₂, with two interfaces", "formula": "Al16W12Zr24H8O76S24", "method": "A stack is periodic, with one perfect trigonal prismatic sheet of 12 formula units between the two faces of a film of the insulator. The film was melted and quenched alone by the learned potential PET-MAD, with every mass set to 25 u, and four hydrogens on each face, which extra anions balance (two H₂O in an oxide). Restraints kept it within 21 Å, the anions apart, and each hydrogen on an anion near its face. That potential, with D3's dispersion, laid the sheet on the film and set the stack's height. Then r²SCAN+rVV10 relaxed its atoms for up to about eight steps at Γ, and r²SCAN at one other k-point lined up the sheet and the film's middle by the potentials at their atoms. The insulator's edges are medians over 6 cells of the glass alone, which PET-MAD quenched and r²SCAN relaxed. They are from PBE0 with 1/ε∞ of exact exchange, in one snapshot of PET-MAD's zero-point and 300 K vibrations. The sheet is cut from the 2H crystal, as r²SCAN+rVV10 relaxes that. Its edges are the free sheet's in HSE06, each moved as spin–orbit coupling moves r²SCAN's. The code is our DFT code, but for the crystal, the spin–orbit shifts and the glass's ε∞, which are VASP's.", "check_against_measurements": {"summary": "This method failed its check, against 20 barriers for holes by photoemission on MoS₂ and WS₂ of one or more layers. A change of insulator was 1.31 eV off (root mean square), where 0.5 was allowed and predicting no change gives 1.28. The values were 1.0 eV off, and the worst, one each of TiO₂ and ZnO, 2.5 eV. Three changes of channel on silica were 0.95 eV off, against 0.57. Six conduction edges by internal photoemission were from 0.4 eV too low to 1.4 eV too high. These figures are from before hydrogen was tethered to the anions in the melt. The channel's gap, which the barrier for electrons subtracts, is unchecked, as are the density, the permittivity and the bonds.", "properties": {}}, "caveats": ["The barriers rest on the dipoles of the film's faces, which the potential and the assumed amount of hydrogen set, and the standard errors leave that out. The potential feels no long-range field, and nothing keeps a film unpolarised. So a stack's barriers are for the film's middle, between faces whose own can differ by 2 eV. An insulator that is grown on a sheet may meet it quite differently, and its screening of the sheet's gap isn't included.", "A stack has a gap if r²SCAN gives it over 0.3 eV at its one k-point. The others are averaged in, and the mean is unsound if they are the majority.", "By our own rule, a cell is partly crystallised if its cations' strongest Bragg peak is over half a perfect crystal's. Glassy ones have 0.15 to 0.4 of it, and some lie between.", "The hybrid's gaps of these glasses can miss those of real films by about 2 eV either way. Silica's is 9.9 eV against a measured 8.9 (Afanas'ev and Stesmans, 2000).", "The quick quench leaves defects in some films, such as molecules of water, or silicon with under four anions."], "against_photoemission": "This very pair wasn't compared. In the check's ZrO₂ on monolayer WS₂, the barrier for holes is 0.57 eV below one group's measured value. This design may miss by another amount.", "this_stack": {"electron_barrier_ev": 1.74, "hole_barrier_ev": 2.252, "r2scan_gap_at_one_k_point_ev": 2.475}, "mean_of_all_stacks": {"electron_barrier_ev": 1.717, "hole_barrier_ev": 2.273, "percent_with_a_gap": 100.0}, "partly_crystallised": false, "strongest_bragg_peak_of_the_cations": 0.206, "closest_pair_across_without_hydrogen": {"atoms": "S–O", "angstrom": 3.06}, "hydrogens_on_no_anion": 0, "quench_ps": 14.4, "structure_from_learned_potential": {"lattice_angstrom": [[10.97, 0.0, 0.0], [-5.485, 9.5, 0.0], [0.0, 0.0, 24.346]], "sites_fractional": [["W", 0.164, 0.6718, 0.0644], ["S", 0.8312, 0.3385, 0.9998], ["S", 0.8306, 0.3386, 0.1282], ["W", 0.3309, 0.005, 0.064], ["S", 0.9972, 0.672, 1.0], ["S", 0.9964, 0.671, 0.1284], ["W", 0.1643, 0.1719, 0.0644], ["S", 0.8309, 0.8388, 0.0015], ["S", 0.831, 0.8385, 0.1287], ["W", 0.331, 0.5056, 0.0645], ["S", 0.9974, 0.1715, 0.0003], ["S", 0.9982, 0.1723, 0.1289], ["W", 0.4976, 0.8385, 0.0645], ["S", 0.1641, 0.5051, 0.0002], ["S", 0.1641, 0.5055, 0.1286], ["W", 0.4971, 0.3378, 0.0635], ["S", 0.164, 0.0051, 0.0001], ["S", 0.1651, 0.0059, 0.1285], ["W", 0.664, 0.6716, 0.0647], ["S", 0.3308, 0.3391, 1.0], ["S", 0.3321, 0.339, 0.1282], ["W", 0.8312, 0.0057, 0.0649], ["S", 0.4983, 0.672, 0.0004], ["S", 0.498, 0.6721, 0.1289], ["W", 0.6645, 0.1713, 0.0641], ["S", 0.331, 0.8382, 1.0], ["S", 0.3306, 0.8389, 0.1284], ["W", 0.8311, 0.5047, 0.0638], ["S", 0.4981, 0.1717, 0.9996], ["S", 0.4978, 0.1723, 0.1279], ["W", 0.9982, 0.8388, 0.0647], ["S", 0.6643, 0.5062, 0.0001], ["S", 0.6635, 0.5026, 0.1271], ["W", 0.9975, 0.3382, 0.0644], ["S", 0.6648, 0.0045, 0.0004], ["S", 0.664, 0.0053, 0.1287], ["O", 0.0265, 0.645, 0.7024], ["Zr", 0.658, 0.2424, 0.4001], ["O", 0.9847, 0.1243, 0.382], ["O", 0.0811, 0.1005, 0.5625], ["O", 0.5456, 0.0316, 0.4215], ["Al", 0.3773, 0.0246, 0.7669], ["Zr", 0.7507, 0.8345, 0.458], ["Al", 0.2514, 0.4055, 0.4313], ["O", 0.2554, 0.2716, 0.3879], ["Zr", 0.1335, 0.5498, 0.6525], ["O", 0.6503, 0.1089, 0.3249], ["Al", 0.8157, 0.2901, 0.7274], ["O", 0.7923, 0.9445, 0.2701], ["O", 0.1591, 0.9645, 0.3691], ["O", 0.5461, 0.6242, 0.6042], ["Zr", 0.7312, 0.6085, 0.585], ["O", 0.9832, 0.4366, 0.4916], ["O", 0.2207, 0.8818, 0.7406], ["Al", 0.6081, 0.7072, 0.7685], ["O", 0.5661, 0.822, 0.4841], ["O", 0.837, 0.7932, 0.8739], ["O", 0.6949, 0.2407, 0.4848], ["O", 0.7087, 0.6327, 0.7846], ["Zr", 0.9818, 0.7764, 0.3873], ["O", 0.3451, 0.3016, 0.5913], ["O", 0.2083, 0.4034, 0.8007], ["O", 0.2026, 0.0587, 0.6638], ["O", 0.4689, 0.2875, 0.676], ["O", 0.973, 0.4979, 0.6074], ["O", 0.23, 0.0823, 0.4653], ["O", 0.2449, 0.3212, 0.7025], ["O", 0.5979, 0.3946, 0.4319], ["Zr", 0.8361, 0.6359, 0.7203], ["Al", 0.6517, 0.3593, 0.6687], ["O", 0.1579, 0.4872, 0.4041], ["O", 0.9505, 0.8543, 0.7153], ["O", 0.2989, 0.7785, 0.4], ["Zr", 0.4517, 0.6633, 0.5389], ["Zr", 0.6836, 0.7518, 0.3009], ["Al", 0.2114, 0.1495, 0.7254], ["O", 0.3245, 0.4779, 0.4994], ["Zr", 0.6019, 0.9741, 0.7896], ["O", 0.7652, 0.1651, 0.7797], ["O", 0.9878, 0.2721, 0.576], ["O", 0.4565, 0.5774, 0.7331], ["O", 0.6573, 0.5424, 0.6721], ["O", 0.9459, 0.6517, 0.8028], ["Zr", 0.1083, 0.8406, 0.6567], ["O", 0.6237, 0.6254, 0.5071], ["O", 0.7155, 0.1201, 0.5733], ["O", 0.5813, 0.4933, 0.3103], ["O", 0.0331, 0.1204, 0.744], ["O", 0.7354, 0.4876, 0.8841], ["O", 0.82, 0.0035, 0.6512], ["O", 0.4993, 0.7442, 0.8103], ["Zr", 0.8178, 0.0708, 0.3311], ["O", 0.8647, 0.2662, 0.3927], ["Al", 0.1267, 0.0936, 0.4059], ["Al", 0.337, 0.595, 0.7835], ["O", 0.327, 0.148, 0.7717], ["O", 0.7566, 0.3997, 0.3388], ["O", 0.7177, 0.8841, 0.7487], ["O", 0.2415, 0.7597, 0.6345], ["Zr", 0.1265, 0.6186, 0.4602], ["Zr", 0.4308, 0.4616, 0.661], ["O", 0.2297, 0.6089, 0.7333], ["O", 0.4115, 0.5311, 0.3924], ["Al", 0.1028, 0.3056, 0.7414], ["O", 0.9987, 0.6019, 0.3891], ["Zr", 0.331, 0.6469, 0.3504], ["Zr", 0.9761, 0.4467, 0.3353], ["Zr", 0.0739, 0.9395, 0.5142], ["O", 0.1062, 0.7967, 0.464], ["Zr", 0.5911, 0.0225, 0.5018], ["Al", 0.3584, 0.1667, 0.6253], ["O", 0.4919, 0.8646, 0.5804], ["O", 0.702, 0.221, 0.6693], ["O", 0.9961, 0.3614, 0.7119], ["O", 0.267, 0.6886, 0.5258], ["Zr", 0.4654, 0.3736, 0.3709], ["Zr", 0.8772, 0.058, 0.5732], ["O", 0.8549, 0.7122, 0.3216], ["O", 0.7238, 0.8748, 0.3748], ["O", 0.816, 0.0596, 0.4824], ["O", 0.2685, 0.4943, 0.6132], ["Zr", 0.1858, 0.3199, 0.5538], ["O", 0.6863, 0.4, 0.5977], ["Zr", 0.8382, 0.3642, 0.5514], ["O", 0.9704, 0.9334, 0.4397], ["O", 0.7662, 0.4208, 0.729], ["Al", 0.8825, 0.9697, 0.7142], ["O", 0.4468, 0.1742, 0.3756], ["Zr", 0.5778, 0.0227, 0.6409], ["O", 0.107, 0.2646, 0.4719], ["Zr", 0.1336, 0.6996, 0.776], ["O", 0.94, 0.2651, 0.2866], ["O", 0.1643, 0.8857, 0.5743], ["O", 0.7863, 0.6826, 0.4249], ["O", 0.8162, 0.5473, 0.5198], ["O", 0.9034, 0.7187, 0.629], ["O", 0.9043, 0.5189, 0.2623], ["O", 0.4905, 0.718, 0.2984], ["Al", 0.8059, 0.6383, 0.8449], ["Zr", 0.3307, 0.9793, 0.4223], ["Al", 0.9434, 0.2036, 0.4405], ["O", 0.4449, 0.983, 0.8246], ["O", 0.7286, 0.6436, 0.2345], ["O", 0.5016, 0.9892, 0.7226], ["Al", 0.3116, 0.8489, 0.5661], ["O", 0.431, 0.0581, 0.6122], ["Al", 0.7024, 0.5428, 0.4695], ["O", 0.8535, 0.8632, 0.5384], ["O", 0.167, 0.5643, 0.3014], ["O", 0.2366, 0.6427, 0.8371], ["Al", 0.7607, 0.5364, 0.2931], ["O", 0.3845, 0.9661, 0.5051], ["H", 0.9729, 0.2757, 0.2494], ["H", 0.6458, 0.5892, 0.2124], ["H", 0.6548, 0.1616, 0.2925], ["H", 0.9684, 0.5838, 0.2356], ["H", 0.1676, 0.3938, 0.8366], ["H", 0.8508, 0.8145, 0.9123], ["H", 0.7085, 0.3994, 0.8672], ["H", 0.2996, 0.712, 0.863]]}, "structure_after_r2scan": {"lattice_angstrom": [[10.97, 0.0, 0.0], [-5.485, 9.5, 0.0], [0.0, 0.0, 24.346]], "sites_fractional": [["W", 0.0803, 0.6479, 0.0636], ["S", 0.7467, 0.3147, 0.9992], ["S", 0.7468, 0.3148, 0.1283], ["W", 0.2466, 0.9809, 0.0639], ["S", 0.914, 0.6484, 0.9993], ["S", 0.9145, 0.6478, 0.128], ["W", 0.0797, 0.1475, 0.064], ["S", 0.7464, 0.8144, 0.9996], ["S", 0.7463, 0.8145, 0.1283], ["W", 0.2467, 0.481, 0.0638], ["S", 0.9132, 0.1476, 0.9995], ["S", 0.9132, 0.1479, 0.1284], ["W", 0.4136, 0.8145, 0.0638], ["S", 0.08, 0.4809, 0.9993], ["S", 0.08, 0.481, 0.1283], ["W", 0.4126, 0.3137, 0.0637], ["S", 0.0798, 0.9809, 0.9995], ["S", 0.0799, 0.9808, 0.1285], ["W", 0.5797, 0.6477, 0.0637], ["S", 0.2463, 0.314, 0.9993], ["S", 0.2463, 0.3142, 0.1284], ["W", 0.7465, 0.9811, 0.064], ["S", 0.4131, 0.6477, 0.9992], ["S", 0.4134, 0.6477, 0.1284], ["W", 0.5801, 0.1479, 0.0638], ["S", 0.247, 0.8146, 0.9992], ["S", 0.2468, 0.8143, 0.1283], ["W", 0.7473, 0.4815, 0.0635], ["S", 0.4132, 0.1475, 0.9993], ["S", 0.4132, 0.1474, 0.1283], ["W", 0.9133, 0.8142, 0.0641], ["S", 0.5796, 0.4806, 0.9994], ["S", 0.5793, 0.4803, 0.1276], ["W", 0.9132, 0.3144, 0.0638], ["S", 0.5802, 0.9813, 0.9994], ["S", 0.58, 0.9813, 0.1285], ["O", 0.051, 0.6531, 0.7032], ["Zr", 0.6842, 0.2492, 0.3986], ["O", 0.0124, 0.1306, 0.3806], ["O", 0.1029, 0.107, 0.5617], ["O", 0.5667, 0.0382, 0.4209], ["Al", 0.4, 0.0318, 0.7663], ["Zr", 0.7736, 0.8406, 0.4568], ["Al", 0.2782, 0.4125, 0.4315], ["O", 0.2831, 0.2783, 0.3891], ["Zr", 0.157, 0.557, 0.6529], ["O", 0.6831, 0.1138, 0.3249], ["Al", 0.839, 0.297, 0.727], ["O", 0.8195, 0.9459, 0.2684], ["O", 0.1843, 0.9713, 0.37], ["O", 0.5692, 0.6308, 0.6043], ["Zr", 0.7562, 0.6168, 0.5846], ["O", 0.0076, 0.445, 0.4922], ["O", 0.2433, 0.8892, 0.7402], ["Al", 0.6305, 0.716, 0.7675], ["O", 0.5901, 0.8295, 0.4839], ["O", 0.8942, 0.828, 0.8706], ["O", 0.7207, 0.2478, 0.4833], ["O", 0.7363, 0.6486, 0.7853], ["Zr", 0.0073, 0.7828, 0.3883], ["O", 0.3673, 0.3078, 0.5913], ["O", 0.23, 0.4099, 0.8008], ["O", 0.2266, 0.0668, 0.6637], ["O", 0.4927, 0.295, 0.6754], ["O", 0.9952, 0.5012, 0.6079], ["O", 0.2542, 0.0879, 0.4661], ["O", 0.2674, 0.3279, 0.7027], ["O", 0.6215, 0.3998, 0.431], ["Zr", 0.86, 0.6425, 0.721], ["Al", 0.6756, 0.3669, 0.6681], ["O", 0.185, 0.4953, 0.4046], ["O", 0.9704, 0.8606, 0.7136], ["O", 0.3231, 0.7875, 0.3994], ["Zr", 0.4758, 0.6712, 0.5393], ["Zr", 0.7087, 0.7542, 0.3007], ["Al", 0.2342, 0.1563, 0.7253], ["O", 0.3475, 0.4849, 0.4997], ["Zr", 0.6254, 0.982, 0.7907], ["O", 0.7884, 0.1719, 0.7792], ["O", 0.0101, 0.2772, 0.5749], ["O", 0.4792, 0.5841, 0.7331], ["O", 0.6821, 0.5505, 0.672], ["O", 0.9677, 0.6565, 0.803], ["Zr", 0.1318, 0.8483, 0.6569], ["O", 0.6458, 0.6317, 0.5066], ["O", 0.738, 0.1262, 0.5725], ["O", 0.6157, 0.5147, 0.3134], ["O", 0.0549, 0.1262, 0.7431], ["O", 0.7532, 0.5223, 0.8896], ["O", 0.8389, 0.0114, 0.6506], ["O", 0.5225, 0.7514, 0.8103], ["Zr", 0.8506, 0.0776, 0.3272], ["O", 0.8904, 0.2717, 0.3916], ["Al", 0.1526, 0.1006, 0.4067], ["Al", 0.3597, 0.6018, 0.7841], ["O", 0.3501, 0.1553, 0.7715], ["O", 0.7833, 0.4081, 0.3386], ["O", 0.7377, 0.8926, 0.7473], ["O", 0.2637, 0.766, 0.6345], ["Zr", 0.1509, 0.6247, 0.4606], ["Zr", 0.4542, 0.4679, 0.661], ["O", 0.2533, 0.6173, 0.7338], ["O", 0.438, 0.5378, 0.3925], ["Al", 0.1249, 0.3117, 0.7415], ["O", 0.024, 0.6079, 0.3898], ["Zr", 0.3577, 0.6549, 0.3511], ["Zr", 0.0034, 0.4535, 0.3357], ["Zr", 0.0962, 0.945, 0.5149], ["O", 0.13, 0.8028, 0.4648], ["Zr", 0.6151, 0.0303, 0.5008], ["Al", 0.3827, 0.173, 0.6247], ["O", 0.5152, 0.8702, 0.581], ["O", 0.7262, 0.2285, 0.6686], ["O", 0.0196, 0.3689, 0.7118], ["O", 0.2911, 0.6965, 0.5262], ["Zr", 0.4913, 0.3794, 0.3693], ["Zr", 0.8989, 0.0639, 0.5721], ["O", 0.8862, 0.7231, 0.3216], ["O", 0.7519, 0.8804, 0.3733], ["O", 0.8401, 0.0651, 0.4813], ["O", 0.2914, 0.5006, 0.6136], ["Zr", 0.2086, 0.327, 0.5537], ["O", 0.7089, 0.4065, 0.5971], ["Zr", 0.8606, 0.3703, 0.5513], ["O", 0.9949, 0.9412, 0.4401], ["O", 0.7898, 0.4278, 0.7283], ["Al", 0.9032, 0.9768, 0.7132], ["O", 0.4735, 0.1812, 0.3727], ["Zr", 0.6038, 0.0287, 0.6412], ["O", 0.1307, 0.2701, 0.471], ["Zr", 0.1579, 0.708, 0.777], ["O", 0.9753, 0.2746, 0.2863], ["O", 0.1915, 0.8971, 0.5747], ["O", 0.8105, 0.6887, 0.4249], ["O", 0.8379, 0.5534, 0.5194], ["O", 0.93, 0.7234, 0.6278], ["O", 0.9414, 0.5325, 0.2649], ["O", 0.5184, 0.73, 0.299], ["Al", 0.8373, 0.662, 0.8454], ["Zr", 0.3536, 0.9858, 0.423], ["Al", 0.9675, 0.2067, 0.439], ["O", 0.4654, 0.9875, 0.824], ["O", 0.7603, 0.64, 0.2337], ["O", 0.526, 0.9972, 0.7226], ["Al", 0.3363, 0.8567, 0.5668], ["O", 0.4559, 0.0644, 0.6124], ["Al", 0.7232, 0.5482, 0.4691], ["O", 0.8755, 0.868, 0.5386], ["O", 0.1954, 0.574, 0.3023], ["O", 0.2605, 0.6495, 0.8375], ["Al", 0.7931, 0.5465, 0.2929], ["O", 0.4092, 0.9725, 0.5054], ["H", 0.0045, 0.2899, 0.2485], ["H", 0.6799, 0.581, 0.211], ["H", 0.5905, 0.0376, 0.316], ["H", 0.0127, 0.6038, 0.2419], ["H", 0.1889, 0.3991, 0.8367], ["H", 0.9205, 0.8573, 0.9077], ["H", 0.6967, 0.4284, 0.8759], ["H", 0.3224, 0.7178, 0.8641]]}, "definitions": "The barrier for holes is the channel's valence edge less the insulator's, and that for electrons is the insulator's conduction edge less the channel's. By our own rule, the glass's valence edge passes over one filled level for every 20 anions, which in oxides usually puts it 0.2 to 0.7 eV under the highest, and with nitrogen can put it further. Its conduction edge passes over up to as many empty levels that are spread over fewer than ten atoms.", "run_times": ["r²SCAN and HSE06 on the channel in our DFT code, 2 runs (3 to 12 atoms): 22 to 28 s each on 16 vCPUs (AMD EPYC, Intel Xeon).", "melt, quench and vibrations of the glass with PET-MAD, 6 runs (112 atoms): 2,454 to 3,212 s each on 4 vCPUs (AMD EPYC).", "r²SCAN relaxation of the glass in our DFT code, 6 runs (112 atoms): 98 to 473 s each on 16 vCPUs (AMD EPYC, Intel Xeon).", "levels of the glass in our DFT code, once with HSE06 and twice with dielectric-dependent PBE0, 6 runs (112 atoms): 279 to 484 s each on 16 vCPUs (AMD EPYC, Intel Xeon).", "melt and quench of the film with PET-MAD, 16 runs (124 atoms): 737 to 2,290 s each on 4 vCPUs (AMD EPYC, Intel Xeon).", "relaxation of the sheet on the film with PET-MAD and D3, 16 runs (160 atoms): 264 to 735 s each on 4 vCPUs (AMD EPYC, Intel Xeon).", "r²SCAN+rVV10 relaxation of the stack in our DFT code, 16 runs (160 atoms): 63 to 152 s each on 16 vCPUs (AMD EPYC, Intel Xeon)."]}